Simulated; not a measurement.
{"formula": "SrAg6Sn6", "space_group": "Immm", "property": "electric field gradients and quadrupole couplings", "method": {"name": "r²SCAN", "program": "dft", "known_error": "In our tests on 74 crystals, 83 quadrupole couplings of various elements lay typically 10% from the measured ones, and within 25% four times in five, though small ones can be far off."}, "notes": ["The gradients are for atoms at rest. Vzz is the tensor's principal value of largest size. A coupling is the size of eQVzz/h, for the isotope's tabulated quadrupole moment Q (Stone, IAEA, INDC(NDS)-0833, 2021). A site's number counts its element's sites in the structure's order.", "Spin–orbit coupling is left out, which can move the gradients at and beside Sn. In our tests it moved some heavy elements' by next to nothing, and Bi's in Bi₂Se₃ by over half.", "The remaining notes are on the crystal's structure and ground state.", "r²SCAN puts grey tin, the reference for Sn, about 0.1 eV per atom too far below white tin, the metal (against the real difference in Mehl et al., arXiv:2010.07168). So a metal's formation energy can be about 0.1 eV too high for each Sn atom, as our fit to measured intermetallics also finds, with a wide scatter. That changes its energy above the hull only where elemental Sn is a competing phase."], "caution": "Some of these results are doubtful; see the notes after them.", "structure": {"cell": {"a": 5.981, "b": 9.635, "c": 10.196}, "sites": [["Sr", "2a", 0, 0, 0], ["Ag", "4h", 0, 0.2563, 0.5], ["Ag", "8k", 0.25, 0.25, 0.25], ["Sn", "4g", 0, 0.3482, 0], ["Sn", "4i", 0, 0, 0.3416], ["Sn", "4j", 0.5, 0, 0.1731]], "relaxed_in": "r²SCAN", "starting_structure": "a calculated one from the Alexandria database"}, "values": {"sites": {"Sr": {"Vzz_1e21_V_per_m2": -0.52, "asymmetry": 0.43, "Vzz_axis": "along a", "isotope": "87Sr", "quadrupole_coupling_size_MHz": 3.84, "highest_NQR_line_MHz": 0.631}, "Ag1": {"Vzz_1e21_V_per_m2": -1.33, "asymmetry": 0.38}, "Ag2": {"Vzz_1e21_V_per_m2": -1.53, "asymmetry": 0.33}, "Sn1": {"Vzz_1e21_V_per_m2": -12.7, "asymmetry": 0.0}, "Sn2": {"Vzz_1e21_V_per_m2": 13.5, "asymmetry": 0.7}, "Sn3": {"Vzz_1e21_V_per_m2": 10.1, "asymmetry": 0.17}}}, "ground_state": {"method": "r²SCAN", "program": "dft", "energy_above_hull_meV_per_atom": 71, "magnetic_order": "none"}, "notes_on_the_results": {"notes": ["At Sr, a coarser mesh of k-points changes the gradient by 19%.", "At Ag1, Ag2, Sn1, Sn2 and Sn3, a coarser mesh of k-points may change the gradient by up to a quarter, or by 0.04 × 10²¹ V/m² where it is small."]}, "run_times": {"this_property": ["r²SCAN single point with electric field gradients, 2 runs (13 atoms): 14 s (320 k-points) and 20 s (720 k-points) on 16 vCPUs (AMD EPYC)."]}}